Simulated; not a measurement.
{"formula": "InP", "crystal": "InP", "space_group": "F-43m", "property": "how much a point defect lowers the lattice thermal conductivity", "of": {"defect": "As between the atoms", "charge": 0, "unpaired_electrons": 1, "masses_amu": {"As": 74.9}, "1e20_per_cm3_as_percent_of_the_atoms": 0.26}, "series": ["Defects between the atoms in InP, at a charge of 0, as scatterers of heat", "As between the atoms in InP, at each charge, as a scatterer of heat", "As between the atoms in different crystals, at a charge of 0, as a scatterer of heat"], "method": {"programs": "VASP 6.6.1 for the forces, phono3py 4.13 for three-phonon scattering and the Boltzmann equation, FourPhonon 1.3 for four-phonon scattering, and our own scripts for the sum over the three lowest branches, isotope scattering (by Tamura's formula), relaxations, force constants and T-matrix", "steps": ["The defect's spin and starting structure were taken from a separate search of ours in VASP, among several structures. By that search's energies in r²SCAN+rVV10, set against HSE06's band edges, this is its stable charge for Fermi levels from 0.78 to 1.3 eV above the valence-band top, in a gap of 1.42 eV.", "It was relaxed in r²SCAN in supercells of 64 and 216 sites, and from r²SCAN's structure in HSE06 and in PBEsol in 64, each at that method's own lattice constants, with its spin held. Since one k-point can distort a defect in the small supercell, r²SCAN relaxed it there with 4 symmetric ones, and the force that one alone then leaves was taken out of the other two methods' first relaxations. Its distances and stretching constants are given for the large supercell in r²SCAN, and for the small one in the other two. ", "In each of those, force constants were calculated for the guest and its first neighbours, and for any far-moved or spin-bearing atoms and their neighbours, by moves of ±0.02 Å, with symmetry used for equivalent atoms. HSE06 and PBEsol take the change from the small supercell to the large one from r²SCAN. Further out, to about 12 Å, the change in the force constants comes from the defect's strain and the pure crystal's third-order constants.", "Each phonon's rate of scattering is the T-matrix's, which holds to all orders for one defect in an endless crystal (after Mingo and others, 2010). It's averaged over the defect's orientations, multiplied by the concentration, and added to the phonon's other rates. A rate that is given for a frequency is a weighted mean over the phonons within about 12% of it, each scaled to it as the fourth power (or within about 20% and as the square, for the pure crystal's). So near a sharp resonance it can be far from the rate at that very frequency. Mass and bonds interfere, so their separate parts don't add up to the whole. A resonance here is a frequency at which one scattering channel's phase shift rises through an odd multiple of π/2, where that channel scatters as strongly as it can. It may be sharp or very broad, and is counted only if the shift goes on by at least 0.1π before it falls back. The shifts are found with the crystal's spectrum smoothed over about 0.2% of its highest frequency, so a resonance that needs a sharper feature of that spectrum, such as a flat band's edge, isn't counted. In 200 tests on coarser grids of frequencies and wavevectors, 96% gave the same result within 3%. In the others the lowest resonance moved by up to 60%, or was found on only one grid.", "The pure crystal was relaxed in each method, at 0 K and with no thermal expansion. HSE06's was relaxed in r²SCAN with the hybrid's change in the forces and stress added, as found in a supercell of 64 atoms.", "Its harmonic force constants come from moving each atom by ±0.02 Å, in r²SCAN in a supercell of 216 atoms. HSE06's and PBEsol's are those, plus the method's own difference from r²SCAN in 64 atoms. Each supercell has one k-point, away from Γ, and a cutoff of 420 eV. The host's In has its d shell in the PAW core. The dipoles' long-range part has VASP's Born charges in PBEsol, and the electronic permittivity in r²SCAN from our DFT code. It's multiplied by 1.01 in HSE06 and 0.87 in PBEsol, as fitted to their distant force constants.", "Its third- and fourth-order constants were fitted to the forces in small, randomly shaken supercells, in r²SCAN and in PBEsol. HSE06 has no fit of its own. It takes r²SCAN's, with the third order multiplied by 1.04, the ratio of the two methods' cubic forces in one shaken supercell.", "The conductivity is the lattice's alone, with three-phonon, four-phonon and natural isotope scattering, and is a mean over directions unless one is named. Relaxation times were summed over a mesh of 29,791 wavevectors, except in the three lowest branches, which our own script summed over 6,000 distinct ones that crowd towards Γ. There the three- and four-phonon rates are interpolated, with the three-phonon ones near Γ calculated on meshes two and four times as fine. For longer waves than were calculated, both are taken to fall as the square of the frequency. What the full solution of the Boltzmann equation adds to the relaxation times' result was taken from a mesh of 9,261 wavevectors, and the tunnelling between branches was added."], "known_error": "This method missed our pass mark against measurements at 300 K. For 11 impurities that give few free carriers, r²SCAN's added thermal resistivity is typically off by a factor of 1.6, either way, where the mark was 1.5. The worst three are off by 2.5 to 3, and the conductivity itself typically by 22%. Of 21 pairs of their samples that differ clearly, 15 are in the right order. A twelfth impurity gave no result. No interstitial is in that check. The change in the force constants is cut off beyond the nearest atoms, in every method alike. Against r²SCAN's own forces for a frozen sound wave, on ten dopants, that put the bonds' part of the scattering off by about 10% in the middle of the acoustic band, and by a typical factor of 1.5 (2.7 at worst) at the lowest frequencies tested, either way. Against published calculations of 12 defects, r²SCAN's added resistivity is within 40% for nine. For three shallow dopants it's about two to four times smaller than theirs, which we haven't explained."}, "results": {"r²SCAN": {"mean_conductivity_at_300_K_W_per_m_K": {"pure": 63.4, "1e17 per cm³": 62.3, "1e18 per cm³": 54.9, "1e19 per cm³": 35.1, "1e20 per cm³": 16.4, "1e21 per cm³": 5.65}, "defects_per_cm3_that_lower_it_by": {"a tenth": 6.8e+17, "half": 1.4e+19}, "with_1e20_defects_per_cm3": {"fall_at_300_K_percent": 74, "added_thermal_resistivity_at_300_K_m_K_per_kW": 45, "conductivity_at_300_K_with_part_of_the_scattering_W_per_m_K": {"the change of the bonds alone, as if the guest had no mass": 17.1}, "other_conductivities_W_per_m_K": {"at 200 K": {"pure": 114, "with_defects": 21.8}, "at 400 K": {"pure": 41.8, "with_defects": 13.3}, "at 600 K": {"pure": 23.1, "with_defects": 9.68}, "with boundaries that limit free paths to 20 nm, at 300 K": {"pure": 5.05, "with_defects": 3.26}, "with boundaries that limit free paths to 100 nm, at 300 K": {"pure": 14.2, "with_defects": 6.11}, "with boundaries that limit free paths to 1000 nm, at 300 K": {"pure": 36.9, "with_defects": 9.76}}, "below_which_half_of_the_heat_is_carried_by_relaxation_times_at_300_K": {"frequency_THz": {"pure": 1.5}, "free_path_nm": {"pure": 620}}, "mean_scattering_rates_of_phonons_at_300_K_per_ns": {"0.5 THz": {"by_the_defects": 0.51, "by_their_bonds_alone": 0.46, "in_the_pure_crystal": 1.2}, "1 THz": {"by_the_defects": 51, "by_their_bonds_alone": 42, "in_the_pure_crystal": 5.0}, "1.5 THz": {"by_the_defects": 120, "by_their_bonds_alone": 88, "in_the_pure_crystal": 5.9}, "2 THz": {"by_the_defects": 86, "by_their_bonds_alone": 76, "in_the_pure_crystal": 20}}}, "lowest_resonance": {"frequency_THz": 1.2}, "the_guest's_neighbours": [{"to": "1 In", "distance_Å": 2.61, "stretching_constant_eV_per_Å2": 6.4}, {"to": "3 In", "distance_Å": 2.64, "stretching_constant_eV_per_Å2": 5.6}], "principal_stiffnesses_against_moving_that_atom_alone_eV_per_Å2": {"As": [10.0, 10.0, 11.1]}}, "HSE06": {"no_result": "In r²SCAN the defect relaxed to different structures in the two supercells, with an atom 0.54 Å apart, so the small supercell's force constants in HSE06 can't be corrected for its size."}, "PBEsol": {"no_result": "In r²SCAN the defect relaxed to different structures in the two supercells, with an atom 0.54 Å apart, so the small supercell's force constants in PBEsol can't be corrected for its size."}}, "agreement": "Fewer than two methods gave a result, so there's nothing to compare.", "structure": {"host": {"cell_in_Å": {"r²SCAN": {"a": 5.947}, "HSE06": {"a": 5.922}, "PBEsol": {"a": 5.932}}, "sites_in_r²SCAN": [["In", "4a", 0.0, 0.0, 0.0], ["P", "4c", 0.25, 0.25, 0.25]], "starting_structure": "a measured one from the Crystallography Open Database"}, "the_guest's_place_in_r²SCAN_as_fractions_of_the_cell": [0.261, 0.751, 0.739], "nearby_atoms_in_r²SCAN_in_Å_from_the_guest_with_x_along_a_and_y_in_the_plane_of_a_and_b": [["As", 0.0, 0.0, 0.0], ["In", 1.5, 1.51, -1.5], ["In", 1.47, -1.53, 1.56], ["In", -1.56, -1.53, -1.47], ["In", -1.48, 1.62, 1.48], ["P", -2.51, -0.47, 2.51], ["P", 2.95, -0.02, -2.95], ["P", 2.93, 2.98, 0.06], ["P", -0.06, 2.98, -2.93], ["P", 2.94, -3.0, 0.05], ["P", -0.05, -3.0, -2.94], ["P", 2.93, -0.01, 3.04], ["P", -3.04, -0.01, -2.93], ["P", -0.05, 3.02, 3.07], ["P", -3.07, 3.02, 0.05], ["P", 0.06, -3.13, 3.01], ["P", -3.01, -3.13, -0.07]]}, "notes": {"on all the methods": ["These values are for this defect alone, spread at random, with no clusters or precipitates. The higher concentrations may be far more than the crystal can dissolve.", "Scattering by the defect's spin, or by its hopping between equivalent distortions, is left out.", "Spin–orbit coupling is left out.", "In r²SCAN, the added resistivity at 1e20 per cm³ changes by 2.6% without the finest mesh of wavevectors, by relaxation times.", "In the small supercell, one k-point leaves a force of up to 0.20 eV/Å in r²SCAN on the structure that was relaxed with several. So the defect feels its periodic images strongly there, and the other methods' differences from r²SCAN are less sure.", "The pure crystal's own force constants and scattering rates were calculated once beforehand, in 161 core-hours, which the runs below leave out."], "on r²SCAN": ["So only the large supercell's force constants are used."]}, "run_times": ["r²SCAN relaxation in VASP, 8 runs (65 to 217 atoms): 228 to 2,063 s each on 32 vCPUs (AMD EPYC, Intel Xeon).", "r²SCAN relaxation in VASP (65 atoms): 101 s on 16 vCPUs (AMD EPYC).", "r²SCAN force constants in VASP, 4 runs (65 atoms): 766 to 1,341 s each on 16 vCPUs (AMD EPYC, Intel Xeon).", "the change in the force constants, and the supercell's stability, 10 runs: 1 to 3 s each on 4 vCPUs (AMD EPYC, Intel Xeon).", "r²SCAN force constants in VASP, 10 runs (217 atoms): 2,326 to 4,531 s each on 32 vCPUs (AMD EPYC, Intel Xeon).", "the T-matrix, and the Boltzmann equation in phono3py: 426 s on 16 vCPUs (AMD EPYC).", "the scattering's phase shifts, for any resonances: 78 s on 16 vCPUs (Intel Xeon).", "HSE06 relaxation in VASP (65 atoms): 1,172 s on 32 vCPUs (AMD EPYC).", "HSE06 single point, with the orbitals' phases, in VASP (65 atoms): 272 s on 32 vCPUs (Intel Xeon).", "HSE06 force constants in VASP, 5 runs (65 atoms): 1,120 to 1,740 s each on 32 vCPUs (AMD EPYC, Intel Xeon).", "PBEsol relaxation in VASP, 2 runs (65 atoms): 63 to 680 s each on 16 vCPUs (AMD EPYC).", "PBEsol force constants in VASP, 2 runs (65 atoms): 1,054 to 1,498 s each on 16 vCPUs (AMD EPYC, Intel Xeon).", "PBEsol relaxation in VASP, 2 runs (65 atoms): 410 to 1,262 s each on 32 vCPUs (AMD EPYC)."]}